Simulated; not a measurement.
{"formula": "MnSO3", "space_group": "R-3", "property": "refractive index and optical absorption", "method": {"name": "r²SCAN+U by independent particles, moved to HSE06's gap, without excitons, local fields, phonons or spin–orbit coupling", "program": "dft", "known_error": "We have no test on magnets, and in our tests on 54 other crystals with direct gaps over 1.2 eV, it missed the refractive index measured below the gap by 3% on average."}, "notes": ["In a magnet one shift for all transitions is crude, and those within an ion's own shell, which colour many such crystals, are missing.", "The onsets share the error of HSE06's gap. We have no test on such salts of divalent manganese, and in our tests on ten ionic halides without moments, to which it gave 4 to 6 eV, HSE06 was 1.1 to 2.6 eV narrower than the measured band gap.", "The remaining notes are on the crystal's structure and ground state.", "In our tests on oxides of divalent Mn or Ni, the gap in r²SCAN with a U was mostly too narrow, by up to 1.8 eV.", "r²SCAN+U can choose the wrong magnetic order, or give one to a crystal that really has none."], "structure": {"cell": {"a": 12.96, "c": 8.009}, "sites": [["Mn", "18f", 0.0458, 0.2704, 0.0895], ["S", "18f", 0.0148, 0.1707, 0.6951], ["O", "18f", 0.0136, 0.7335, 0.3664], ["O", "18f", 0.0343, 0.8548, 0.1243], ["O", "18f", 0.0897, 0.8488, 0.7211]], "relaxed_in": "r²SCAN+U (U = 1.7 eV on Mn)", "starting_structure": "a measured one from the Crystallography Open Database"}, "values": {"refractive_index_at_long_wavelengths": 1.78, "electronic_permittivity": 3.18, "refractive_index_at_589_nm": 1.81, "birefringence_at_long_wavelengths": 0.005, "birefringence_at_589_nm": 0.005, "abbe_number": 43, "onset_of_direct_absorption_at_1_per_μm_eV": 5.61, "onset_above_band_gap_eV": 0.1, "onset_of_direct_absorption_at_10_per_μm_eV": 5.78, "direct_absorption_at_589_nm_per_μm": 0, "efficiency_of_an_ideal_solar_cell_0.5_μm_thick_by_direct_absorption_percent": 0.0}, "ground_state": {"method": "r²SCAN+U", "program": "dft", "energy_above_hull_meV_per_atom": 89, "magnetic_order": "antiferromagnetic"}, "notes_on_the_results": {"notes": ["Every transition is moved up by 1.06 eV, which makes the least direct gap 5.52 eV, as in HSE06. That is also its band gap, to within 0.02 eV.", "The transition across r²SCAN+U's least direct gap is forbidden or nearly so: its Kane energy 2|p|²/m is under 0.01 eV. The first transition at that point whose mean Kane energy is 1 eV or more lies 1.38 eV higher.", "The polarisations' onsets lie close together: their spread, from where one reaches 1 per μm to where all do, is 0.01 eV.", "Up to 13 eV, the mean ε₂, smoothed, has a peak of 3.4 at 8.2 eV."]}, "run_times": {"this_property": ["HSE06 single point (60 atoms, 2×2×2 k-mesh, spin-polarised): 53 s on 16 vCPUs (AMD EPYC).", "r²SCAN+U single point with independent-particle optics, 2 runs (60 atoms, 54 k-points, spin-polarised): 87 s (1 k-point for the optics, 160 empty bands) and 99 min (230 empty bands) on 16 vCPUs (AMD EPYC).", "Together these used 27 vCPU-hours."]}}